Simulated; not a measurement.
{"material": "amorphous ZrO₂", "defect": "Rh in place of Zr", "method": "These results are calculated by density functional theory, in the hybrid HSE06 unless a key names another functional. The film is modelled by 6 periodic cells, with no surface, which were chosen from 12 for a low energy and a wide gap. First the learned potential PET-MAD-S 1.6 quenched them from the melt at about 70 K/ps, with springs to keep hot anions from pairing. r²SCAN then aged each by keeping whichever of over 100 local disturbances lowered it, and r²SCAN+rVV10 relaxed it to zero stress. Plain r²SCAN then relaxed its atoms once more. Each site is a random Zr atom of a cell. The film only relaxes about the defect, and isn't melted or annealed with it, so an impurity that was there during growth may be bonded otherwise. Our plane-wave PAW DFT code relaxed each charge at fixed volume and spin, first in r²SCAN (500 eV) from distorted starts and from the neighbouring charges' structures, and then in HSE06 (450 eV) from the best of those, at Γ. Spin–orbit coupling and zero-point motion are left out. Charged cells have Kumagai and Oba's correction, and vertical levels that of Gake et al., both in our own code, with the film's dielectric constants from perturbation theory in r²SCAN, at Γ in one to three of its cells.", "known_error": "In our tests, mostly on vacancies, H and main-group guests in oxides and nitrides, a site's thermodynamic level in HSE06 moved by 0.05 eV in VASP at the same structures (root mean square), by 0.2 in a cell four times as large, and by 0.2 with 60% more starts, which moved a mean of six sites by 0.1. Most hardly moved, and a few by 1 eV or more. Those starts moved HSE06's vertical levels by 0.4 eV, and formation energies in both HSE06 and r²SCAN by 0.2, apart from two sites in Si₃N₄. Where we compared them, HSE06's gaps of such cells lay from about 1.5 eV under measured ones (SiO₂ and AlN) to about 1 over (Nb₂O₅), so whether a level near an edge is in a real film's gap isn't settled.", "check_against_measurements": "In HSE06, eleven vertical levels in amorphous oxides were 0.9 eV from measured absorption, photoemission and detrapping energies (root mean square), which misses our bar of 0.6, though an absorption also has the attraction that these leave out. The error in a change was 1.2 eV, against 2.1 for predicting none. HSE06's thermodynamic levels in two silicate glasses failed against redox potentials in melts: under 80% of pairs were in order, and changes were worse than predicting none. A melt compensates each charge and these cells don't, and the errors follow the defect's charge, by about 1 eV for each unit.", "definitions": "A level is the Fermi level at which two relaxed charges are equal in energy, whatever barrier lies between them. A vertical level keeps the atoms of its first charge, and has no attraction between electron and hole. Each method's edges are its own highest filled and lowest empty levels of the same cell with nothing added. They can be tail states, and they and the film's own traps can lie on the miscoordinated atoms that a fast quench leaves. U is the level at which a charge gains an electron less that at which it loses one. It is given only at sites where every carrier is on or beside the defect, and the spin on the Rh changes in both steps with no bond between anions made or broken, so its mean needn't be the difference of the mean levels. A carrier counts as spread if under about half of it lies in a sphere of 15 atoms' volume. So small a cell can't hold a shallow, hydrogen-like state. A state with no unpaired electron is spin-restricted. Each method has its own state of each charge, which is the lowest that it found, except that one with a spread carrier has to be 0.7 eV lower to count, and one with a carrier trapped elsewhere 0.5 eV. Charges that weren't tried can be lower, as the film itself can trap further carriers. A bond is any contact within 0.45 Å of the covalent radii's sum that no third atom bridges at over 80°. Formation energies have the Fermi level at the method's own valence edge, and exchange atoms with fcc Rh and ω-Zr. They leave out what the glass itself gained, where undoing the defect shows a gain. If the Rh held all the change, its formal valence would be the charge plus 4. An atom's spin or share is that in its Voronoi cell.", "charges_tried": ["+1", "0", "−1", "−2", "−3"], "site": "6 of 6", "place_angstrom": [4.85, 0.69, 11.36], "bonds_of_the_Zr_that_was_there_in_r2scan": "O at 1.97, O at 1.99, O at 2.04, O at 2.06, O at 2.16 Å", "the_host_cells_atoms_by_number_of_bonds_in_r2scan": {"O": {"2": 3, "3": 46, "4": 23}, "Zr": {"5": 1, "6": 15, "7": 19, "8": 1}}, "structure_before_relaxing_made_from_the_r2scan_host": {"lattice_angstrom": [[10.994, 0.081, 0.074], [0.081, 10.905, 0.126], [0.074, 0.126, 11.398]], "positions_angstrom": {"O1": [4.86, 6.27, 2.72], "O2": [1.33, 9.78, 9.16], "O3": [1.56, 4.63, 2.19], "O4": [8.63, 9.08, 5.44], "O5": [1.15, 8.59, 0.86], "O6": [3.17, 3.55, 7.18], "O7": [1.29, 1.63, 1.76], "O8": [3.25, 0.79, 4.55], "O9": [8.78, 1.88, 11.35], "O10": [1.94, 6.89, 8.3], "O11": [4.23, 0.2, 7.14], "O12": [4.74, 4.0, 4.58], "O13": [1.36, 8.25, 5.72], "O14": [10.68, 7.02, 3.38], "O15": [9.12, 9.49, 0.29], "O16": [6.85, 5.17, 5.95], "O17": [9.93, 2.84, 2.06], "O18": [4.96, 5.86, 8.53], "O19": [7.55, 9.6, 9.31], "O20": [2.74, 5.62, 5.71], "O21": [7.05, 10.8, 6.62], "O22": [7.15, 7.21, 10.56], "O23": [6.08, 8.7, 4.34], "O24": [2.41, 1.27, 8.63], "O25": [8.53, 10.79, 3.04], "O26": [8.61, 3.41, 7.22], "O27": [5.68, 0.13, 3.44], "O28": [7.58, 5.42, 1.07], "O29": [0.25, 1.06, 4.26], "O30": [7.29, 3.99, 10.38], "O31": [9.87, 10.48, 9.27], "O32": [3.7, 9.11, 5.3], "O33": [3.99, 8.4, 8.26], "O34": [10.1, 6.32, 1.08], "O35": [4.88, 6.81, 5.82], "O36": [9.74, 4.17, 11.08], "O37": [2.22, 6.03, 0.09], "O38": [5.79, 3.35, 7.77], "O39": [5.4, 1.76, 5.48], "O40": [8.26, 4.4, 3.23], "O41": [3.13, 10.69, 11.05], "O42": [10.56, 3.95, 4.82], "O43": [4.65, 7.76, 10.76], "O44": [3.84, 3.52, 2.21], "O45": [0.65, 4.57, 8.17], "O46": [1.56, 3.14, 10.99], "O47": [7.77, 1.54, 8.84], "O48": [0.28, 0.12, 0.01], "O49": [0.97, 2.34, 6.91], "O50": [8.19, 2.13, 5.07], "O51": [9.76, 0.25, 6.69], "O52": [10.43, 7.45, 10.1], "O53": [6.68, 10.76, 0.66], "O54": [9.17, 5.47, 8.89], "O55": [4.88, 5.27, 11.4], "O56": [10.93, 6.08, 6.26], "O57": [7.51, 7.74, 2.2], "O58": [3.2, 4.48, 9.71], "O59": [2.13, 3.36, 4.54], "O60": [9.99, 8.19, 7.39], "O61": [2.49, 6.91, 3.2], "O62": [8.65, 6.5, 4.8], "O63": [4.62, 2.54, 10.69], "O64": [10.85, 9.64, 4.29], "O65": [10.77, 2.22, 9.39], "O66": [2.59, 9.57, 2.97], "O67": [6.43, 2.47, 2.07], "O68": [5.2, 10.3, 9.78], "O69": [3.85, 0.82, 1.68], "O70": [1.78, 10.8, 6.7], "O71": [5.13, 8.7, 1.71], "O72": [6.96, 8.06, 7.41], "Zr73": [1.81, 3.17, 8.94], "Zr74": [4.86, 4.76, 6.45], "Zr75": [8.81, 6.31, 2.68], "Zr76": [0.59, 2.77, 3.28], "Zr77": [10.78, 2.15, 0.3], "Zr78": [8.27, 11.0, 10.63], "Zr79": [2.06, 10.68, 1.35], "Zr80": [8.59, 9.63, 7.56], "Zr81": [5.99, 8.37, 9.26], "Zr82": [1.09, 4.3, 6.12], "Zr83": [8.92, 3.3, 9.26], "Zr84": [1.01, 6.73, 1.73], "Zr85": [5.31, 10.55, 5.5], "Zr86": [2.97, 1.64, 6.38], "Zr87": [1.74, 10.13, 4.79], "Zr88": [10.83, 6.56, 8.28], "Zr89": [9.38, 0.24, 4.6], "Zr90": [4.16, 8.17, 3.35], "Zr91": [8.58, 4.17, 5.24], "Zr92": [4.9, 2.08, 3.3], "Zr93": [6.91, 7.29, 5.61], "Zr94": [7.09, 1.93, 6.89], "Zr95": [8.93, 6.11, 10.81], "Zr96": [6.99, 9.75, 2.47], "Zr97": [0.28, 0.51, 7.99], "Zr98": [10.95, 9.33, 10.79], "Zr99": [10.35, 7.87, 5.25], "Zr100": [8.01, 3.36, 1.32], "Zr101": [3.33, 10.3, 8.94], "Zr102": [2.94, 4.11, 0.49], "Zr103": [3.01, 7.53, 6.56], "Zr104": [3.26, 4.99, 3.58], "Zr105": [5.44, 4.09, 9.67], "Zr106": [3.37, 6.56, 9.74], "Zr107": [5.81, 6.78, 0.9], "Rh108": [4.85, 0.69, 11.36]}}, "gap_in_hse06_ev": 5.24, "gap_in_r2scan_ev": 4.07, "levels": [{"charges": "+1/0", "above_valence_edge_in_hse06_ev": 1.64, "below_conduction_edge_in_hse06_ev": 3.6, "above_valence_edge_in_r2scan_ev": 1.09}, {"charges": "0/−1", "above_valence_edge_in_hse06_ev": 2.29, "below_conduction_edge_in_hse06_ev": 2.95, "above_valence_edge_in_r2scan_ev": 1.78}, {"charges": "−1/−2", "above_valence_edge_in_hse06_ev": 2.85, "below_conduction_edge_in_hse06_ev": 2.39, "above_valence_edge_in_r2scan_ev": 2.46}, {"charges": "−2/−3", "above_valence_edge_in_hse06_ev": 4.36, "below_conduction_edge_in_hse06_ev": 0.88, "above_valence_edge_in_r2scan_ev": 3.44}], "vertical_levels": [{"from_charge": "+1", "to_charge": "0", "above_valence_edge_in_hse06_ev": 2.7, "below_conduction_edge_in_hse06_ev": 2.54}, {"from_charge": "0", "to_charge": "+1", "above_valence_edge_in_hse06_ev": 0.54, "below_conduction_edge_in_hse06_ev": 4.7}, {"from_charge": "0", "to_charge": "−1", "above_valence_edge_in_hse06_ev": 3.27, "below_conduction_edge_in_hse06_ev": 1.97}, {"from_charge": "−1", "to_charge": "0", "above_valence_edge_in_hse06_ev": 1.36, "below_conduction_edge_in_hse06_ev": 3.88}, {"from_charge": "−1", "to_charge": "−2", "above_valence_edge_in_hse06_ev": 5.19, "below_conduction_edge_in_hse06_ev": 0.05}, {"from_charge": "−2", "to_charge": "−1", "above_valence_edge_in_hse06_ev": 1.76, "below_conduction_edge_in_hse06_ev": 3.48}, {"from_charge": "−2", "to_charge": "−3", "above_valence_edge_in_hse06_ev": 5.25, "below_conduction_edge_in_hse06_ev": -0.01, "notes_on_hse06": ["Here it lies within the conduction band."]}, {"from_charge": "−3", "to_charge": "−2", "above_valence_edge_in_hse06_ev": 3.17, "below_conduction_edge_in_hse06_ev": 2.07}], "u_by_charge_in_hse06_ev": {"0": 0.65, "−1": 0.56, "−2": 1.51}, "states_in_hse06": [{"charge": "+1", "unpaired_electrons": 2, "carriers": "on or beside the defect", "lowest_of_the_charges_tried_at_fermi_levels": "below 1.64 eV", "formation_energy_in_r2scan_ev": 7.91, "correction_included_in_hse06_ev": 0.04, "bonds_of_the_added_Rh": "O at 1.82, O at 1.87, O at 1.96, O at 1.99, O at 2.04, O at 2.17 Å", "atoms_with_most_spin": [{"atom": "Rh108", "spin": 0.97}, {"atom": "O68", "spin": 0.53, "from_the_added_atom_angstrom": 1.8, "bonds": "Rh at 1.82, Zr at 2.31, Zr at 2.55 Å"}, {"atom": "O69", "spin": 0.4, "from_the_added_atom_angstrom": 1.9, "bonds": "Rh at 1.87, Zr at 2.20, Zr at 2.22 Å"}], "other_minima": [{"uncorrected_energy_over_this_in_hse06_ev": 0.42, "unpaired_electrons": 2}, {"uncorrected_energy_over_this_in_hse06_ev": 0.68, "unpaired_electrons": 4}], "unpaired_electrons_tried_in_either_method": [0, 2, 4], "starts": {"HSE06": 6, "r²SCAN": 24}, "largest_force_ev_per_angstrom": 0.021, "relaxed_positions_of_atoms_that_moved_over_0.15_angstrom": {"O15": [9.02, 9.62, 0.23], "O18": [5.12, 5.88, 8.71], "O19": [7.13, 9.65, 9.2], "O33": [4.07, 8.46, 8.4], "O35": [4.93, 6.84, 6.05], "O41": [3.73, 10.84, 11.02], "O46": [1.38, 3.34, 10.98], "O47": [7.99, 1.49, 8.65], "O48": [0.5, 0.13, -0.14], "O53": [6.56, 10.63, 0.74], "O63": [4.13, 2.75, 11.01], "O67": [6.22, 2.3, 1.57], "O68": [6.12, 12.39, 10.29], "O69": [3.93, 0.9, 1.8], "O72": [7.22, 7.83, 7.4], "Zr78": [7.97, 11.05, 10.52], "Zr79": [2.25, 10.68, 1.19], "Zr81": [6.11, 7.88, 9.14], "Zr92": [4.79, 2.08, 3.45], "Zr98": [10.82, 9.41, 10.8], "Zr105": [5.37, 3.92, 9.78], "Rh108": [5.16, 1.26, 11.74]}}, {"charge": "0", "unpaired_electrons": 1, "carriers": "on or beside the defect", "lowest_of_the_charges_tried_at_fermi_levels": "above 1.64 eV and below 2.29 eV", "formation_energy_in_r2scan_ev": 9.01, "bonds_of_the_added_Rh": "O at 1.89, O at 1.93, O at 1.95, O at 1.97, O at 2.12, O at 2.15 Å", "atoms_with_most_spin": [{"atom": "Rh108", "spin": 0.62}, {"atom": "O69", "spin": 0.26, "from_the_added_atom_angstrom": 1.9, "bonds": "Rh at 1.89, Zr at 2.15, Zr at 2.17 Å"}], "other_minima": [{"uncorrected_energy_over_this_in_hse06_ev": 0.3, "unpaired_electrons": 3}], "unpaired_electrons_tried_in_either_method": [1, 3, 5], "starts": {"HSE06": 2, "r²SCAN": 25}, "largest_force_ev_per_angstrom": 0.013, "relaxed_positions_of_atoms_that_moved_over_0.15_angstrom": {"O15": [8.95, 9.68, 0.23], "O18": [5.03, 6.0, 8.51], "O19": [7.11, 9.66, 9.18], "O33": [4.09, 8.55, 8.35], "O41": [3.7, 10.8, 11.05], "O46": [1.35, 3.38, 10.97], "O47": [7.99, 1.51, 8.63], "O48": [0.47, 0.13, -0.11], "O53": [6.52, 10.63, 0.74], "O54": [9.32, 5.46, 8.92], "O63": [4.02, 2.64, 11.11], "O67": [6.23, 2.32, 1.63], "O68": [6.12, 12.49, 10.3], "O69": [3.85, 0.87, 1.91], "O72": [7.2, 7.83, 7.39], "Zr78": [7.87, 11.13, 10.5], "Zr79": [2.24, 10.69, 1.22], "Zr81": [6.09, 7.88, 9.11], "Zr98": [10.75, 9.44, 10.84], "Zr101": [3.29, 10.38, 9.08], "Zr105": [5.4, 3.6, 9.87], "Rh108": [5.08, 1.19, 11.83]}}, {"charge": "−1", "unpaired_electrons": 0, "carriers": "on or beside the defect", "lowest_of_the_charges_tried_at_fermi_levels": "above 2.29 eV and below 2.85 eV", "formation_energy_in_r2scan_ev": 10.79, "correction_included_in_hse06_ev": 0.1, "bonds_of_the_added_Rh": "O at 1.95, O at 1.96, O at 2.02, O at 2.03, O at 2.14, O at 2.15 Å", "other_minima": [{"uncorrected_energy_over_this_in_hse06_ev": 0.32, "unpaired_electrons": 2}], "unpaired_electrons_tried_in_either_method": [0, 2, 4], "starts": {"HSE06": 2, "r²SCAN": 23}, "largest_force_ev_per_angstrom": 0.015, "relaxed_positions_of_atoms_that_moved_over_0.15_angstrom": {"O4": [8.58, 8.92, 5.47], "O7": [1.4, 1.76, 1.64], "O10": [2.02, 6.99, 8.4], "O15": [9.0, 9.68, 0.22], "O18": [4.91, 6.12, 8.37], "O19": [7.11, 9.65, 9.18], "O27": [5.82, 0.2, 3.52], "O31": [9.74, 10.42, 9.2], "O33": [4.11, 8.65, 8.3], "O41": [3.73, 10.79, 11.04], "O45": [0.76, 4.67, 8.16], "O46": [1.3, 3.43, 10.93], "O47": [8.0, 1.51, 8.62], "O48": [0.52, 0.15, -0.05], "O53": [6.58, 10.58, 0.75], "O63": [3.95, 2.6, 11.12], "O67": [6.26, 2.33, 1.62], "O68": [6.11, 12.42, 10.25], "O69": [3.82, 0.88, 2.03], "O72": [7.17, 7.83, 7.38], "Zr78": [7.88, 11.11, 10.51], "Zr79": [2.36, 10.8, 1.28], "Zr81": [6.05, 7.91, 9.09], "Zr98": [10.81, 9.45, 10.84], "Zr101": [3.29, 10.41, 9.08], "Zr105": [5.39, 3.48, 9.9], "Zr106": [3.41, 6.44, 9.82], "Rh108": [5.1, 1.18, 11.82]}}, {"charge": "−2", "unpaired_electrons": 1, "carriers": "on or beside the defect", "lowest_of_the_charges_tried_at_fermi_levels": "above 2.85 eV and below 4.36 eV", "formation_energy_in_r2scan_ev": 13.25, "correction_included_in_hse06_ev": 0.32, "bonds_of_the_added_Rh": "O at 1.98, O at 2.02, O at 2.04, O at 2.08, O at 2.43 Å", "atoms_with_most_spin": [{"atom": "Rh108", "spin": 0.85}], "other_minima": [{"uncorrected_energy_over_this_in_hse06_ev": 0.07, "unpaired_electrons": 1}, {"uncorrected_energy_over_this_in_hse06_ev": 0.77, "unpaired_electrons": 3}], "unpaired_electrons_tried_in_either_method": [1, 3], "starts": {"HSE06": 3, "r²SCAN": 24}, "largest_force_ev_per_angstrom": 0.042, "relaxed_positions_of_atoms_that_moved_over_0.15_angstrom": {"O3": [1.36, 4.72, 2.57], "O4": [8.56, 8.88, 5.54], "O25": [8.45, 10.71, 3.22], "O27": [5.51, 0.04, 3.31], "O30": [7.4, 4.18, 10.2], "O33": [4.09, 8.52, 8.08], "O37": [2.02, 5.99, 0.08], "O38": [5.8, 3.28, 7.62], "O39": [5.61, 1.7, 5.31], "O41": [3.01, 10.83, 10.89], "O43": [4.62, 7.53, 10.75], "O46": [1.7, 2.94, 10.99], "O54": [9.34, 5.47, 8.91], "O55": [4.91, 5.05, 11.43], "O58": [3.33, 4.21, 9.75], "O63": [4.94, 2.41, 10.58], "O66": [2.66, 9.69, 2.88], "O67": [6.47, 2.56, 2.19], "O68": [5.15, 10.02, 9.81], "O69": [3.85, 1.22, 1.45], "O70": [1.67, 10.85, 6.59], "Zr79": [2.14, 10.81, 1.28], "Zr86": [2.81, 1.67, 6.3], "Zr88": [10.94, 6.63, 8.35], "Zr102": [3.52, 3.12, 0.37], "Zr105": [5.55, 4.01, 9.53], "Zr106": [3.3, 6.26, 9.96], "Zr107": [5.79, 6.62, 0.9], "Rh108": [4.79, 0.13, 11.4]}}, {"charge": "−3", "unpaired_electrons": 0, "carriers": "on or beside the defect", "lowest_of_the_charges_tried_at_fermi_levels": "above 4.36 eV", "formation_energy_in_r2scan_ev": 16.69, "correction_included_in_hse06_ev": 0.72, "bonds_of_the_added_Rh": "O at 1.98, O at 2.01, O at 2.07, O at 2.09 Å", "other_minima": [{"uncorrected_energy_over_this_in_hse06_ev": 0.59, "unpaired_electrons": 2, "carriers": "some trapped elsewhere in the film"}], "unpaired_electrons_tried_in_either_method": [0, 2, 4], "starts": {"HSE06": 2, "r²SCAN": 17}, "largest_force_ev_per_angstrom": 0.022, "relaxed_positions_of_atoms_that_moved_over_0.15_angstrom": {"O3": [1.35, 4.68, 2.56], "O4": [8.61, 8.95, 5.51], "O10": [2.11, 6.92, 8.41], "O11": [4.21, 0.32, 7.06], "O15": [9.04, 9.65, 0.27], "O25": [8.42, 10.72, 3.18], "O27": [5.51, 0.04, 3.31], "O30": [7.5, 4.36, 10.1], "O33": [4.13, 8.56, 8.0], "O37": [1.95, 5.98, 0.03], "O38": [5.81, 3.32, 7.59], "O39": [5.61, 1.7, 5.3], "O41": [2.85, 10.58, 10.84], "O43": [4.59, 7.55, 10.73], "O45": [0.87, 4.66, 8.24], "O46": [1.8, 2.81, 11.0], "O54": [9.45, 5.47, 8.89], "O58": [3.42, 4.13, 9.74], "O59": [2.12, 3.25, 4.64], "O63": [5.34, 2.61, 10.67], "O67": [6.5, 2.55, 2.23], "O68": [5.11, 9.99, 9.81], "O69": [3.83, 1.21, 1.48], "O70": [1.67, 10.86, 6.59], "O71": [5.18, 8.52, 1.7], "Zr78": [8.05, 11.08, 10.62], "Zr79": [2.19, 10.77, 1.28], "Zr86": [2.82, 1.66, 6.3], "Zr88": [11.0, 6.67, 8.37], "Zr102": [3.69, 2.97, 0.31], "Zr105": [5.64, 4.12, 9.48], "Zr106": [3.33, 6.21, 10.01], "Rh108": [4.59, 0.09, 11.37]}}]}